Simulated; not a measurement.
{"formula": "Ir2HfGa", "space_group": "P4/mmm", "property": "Bader charges", "method": {"name": "r²SCAN, with Bader's analysis of the density", "program": "our DFT code", "known_error": "In our tests on over 100 crystals, our DFT code's and VASP's mean charges of an element differed by 0.01 e in the median, and by about 0.3 e at most, in perchlorates, where our DFT code's match a calculation with all the electrons."}, "notes": ["A Bader charge is not an oxidation state: in a salt it's usually smaller, and in an alloy it also counts how the atoms share the space.", "Our own script averages the atoms' charges, and gives any maximum of the density on a bond between two like atoms of a non-metal or metalloid to those atoms.", "Electrons between the atoms, as in an electride, count as an atom's unless the density has a maximum there.", "The values leave out spin–orbit coupling."], "caution": "The crystal's structure or ground state is in some doubt; see the notes after the results.", "values": {"mean_charges_e": {"Ir": -1.21, "Hf": 1.87, "Ga": 0.55}, "mean_basin_volumes_Å3": {"Ir": 19.7, "Hf": 11.3, "Ga": 11.7}}, "structure": {"cell": {"a": 4.184, "c": 3.563}, "sites": [["Ir", "2e", 0, 0.5, 0.5], ["Hf", "1a", 0, 0, 0], ["Ga", "1c", 0.5, 0.5, 0]], "relaxed_in": "r²SCAN", "starting_structure": "a calculated one from the Open Quantum Materials Database"}, "ground_state": {"method": "r²SCAN", "program": "our DFT code", "energy_above_hull_meV_per_atom": 63, "magnetic_order": "none"}, "notes_on_the_results": {"notes": ["The remaining notes are on the crystal's structure and ground state.", "The crystal lies 63 meV per atom above another structure of this formula, one from OQMD in space group I4/mmm."]}, "run_times": {"this_property": ["Our DFT code, r²SCAN single point with Bader charges (4 atoms, 3,146 k-points): 43 s on 4 vCPUs (Intel Xeon)."]}}